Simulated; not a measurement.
{"formula": "Ta2Ni9Ga", "space_group": "P4/mmm", "property": "orbital make-up of the electronic states", "method": {"name": "r²SCAN, with Löwdin's projections of the states", "program": "our DFT code", "known_error": "In our tests on 61 crystals, our DFT code and VASP agreed within 0.05 eV on a centre and 1 point on a share nine times in ten, but another choice of orbitals often changes a share by 10 to 60% of itself, and typically moves a centre by 0.1 eV, or by 0.3 for an early metal's d and 0.7 for a metal's p."}, "notes": ["Our DFT code projects the states on free atoms' orbitals, made orthogonal by Löwdin's method, and our own script averages over energy, so counts and shares are approximate.", "A shell's centre is the mean energy of the middle 80% of its filled states, over all its element's atoms, and its marks are the means around their 10% and 90% points. Its count includes its share of the bonds, so a formally empty shell has one too.", "Energies are from the Fermi level, and states are counted down to −12 eV, or −17 for Ta 5d, Ga 4s and Ga 4p. A shell may have gaps between its marks, so its centre is a mean and needn't be a level. Weight in a distant band can pull a mark far out, and the centre too.", "Densities of states are of both spins, and are converged to about 5%, except beside narrow peaks and in dips. Those at the Fermi level are averaged over about 0.1 eV, so beside a steep edge they take in its tail.", "The rest of the states lies in shells that aren't named, such as most elements' outer s, or in no orbital, as between the atoms. Most metals' empty p shells aren't projected on, so their neighbours' counts and shares take in part of that weight.", "These states are calculated without spin–orbit coupling, which would split Ta 5d."], "values": {"filled_shells": {"Ta 5d": {"electrons_per_atom": 4.1, "centre_eV": -4.22, "lower_mark_eV": -6.0, "upper_mark_eV": -1.9}, "Ni 3d": {"electrons_per_atom": 8.8, "centre_eV": -2.76, "lower_mark_eV": -4.6, "upper_mark_eV": -1.3}, "Ga 4s": {"electrons_per_atom": 1.3, "centre_eV": -7.92, "lower_mark_eV": -10.2, "upper_mark_eV": -3.1}, "Ga 4p": {"electrons_per_atom": 2.7, "centre_eV": -4.56, "lower_mark_eV": -7.6, "upper_mark_eV": -1.4}}, "states_at_the_fermi_level_per_eV_per_atom": 0.56, "mean_states_per_eV_per_atom_in_ranges_from_the_fermi_level": {"−1.5 to 0 eV": 0.71, "−0.3 to 0 eV": 0.24, "0 to 0.3 eV": 1.52, "0 to 1.5 eV": 0.83}, "shares_at_the_fermi_level_percent": {"Ni 3d": 51, "Ta 5d": 28, "Ga 4p": 7, "the rest": 14}, "states_at_the_fermi_level_per_eV_per_atom_of_its_element": {"Ta 5d": 0.94, "Ni 3d": 0.38, "Ga 4s": 0.011, "Ga 4p": 0.49}}, "structure": {"cell": {"a": 3.617, "c": 10.737}, "sites": [["Ta", "2g", 0, 0, 0.3263], ["Ni", "1c", 0.5, 0.5, 0], ["Ni", "2e", 0, 0.5, 0.5], ["Ni", "2h", 0.5, 0.5, 0.3327], ["Ni", "4i", 0, 0.5, 0.1636], ["Ga", "1a", 0, 0, 0]], "relaxed_in": "r²SCAN", "starting_structure": "a calculated one from the Alexandria database"}, "ground_state": {"method": "r²SCAN", "program": "our DFT code", "energy_above_hull_meV_per_atom": 40, "magnetic_order": "none"}, "notes_on_the_results": {"notes": ["Within 1.5 eV of the Fermi level the density of states, per eV and atom and averaged over about 0.1 eV, is highest (1.90) at −1.30 eV. Within 1.5 eV of the Fermi level it is lowest (0.10) at −0.50 eV."]}, "run_times": {"this_property": ["Our DFT code, r²SCAN single point with density of states (12 atoms, 400 k-points, 1,944-point k-mesh for the density of states): 25 s on 16 vCPUs (AMD EPYC)."]}}